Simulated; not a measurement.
{"material": "amorphous SiO₂/largely crystalline HfO₂ with an oxide layer of 50% Ba and 50% Po", "family": "dipole layers between amorphous silica and largely crystalline hafnia", "design": {"dopant": "Ba", "codopant": "Po", "share": 50}, "added_cations_1e14_per_cm2": {"Ba": 3.63, "Po": 3.63}, "method": "Learned potentials made this structure. NEP89 quenched the two films, and PET-MAD relaxed them, and then, with every mass set to 25 u, melted the middle of the stack at 5000 K, held it at 3200 K for 4.5 ps, cooled it to 1400 K in 9 ps and then to 100 K, and relaxed it. r²SCAN at 500 eV (PAW, Γ point, dipole correction) then relaxed it for up to 12 steps, towards 0.12 eV/Å. Atoms tagged 0 stayed where the potentials put them, and those tagged 2 moved as one body. The undoped stacks' and crystalline oxides' values were calculated beforehand in the DFT code, with the same PAW files. A threshold shift is the vacuum step of a blank, which is the same stack with a layer of HfO₂, less this stack's.", "check_against_measurements": "This method missed its check: for six elements, differences between mean shifts were 0.32 V off, where 0.25 was allowed and predicting no change gives 0.44. That supports a large change's direction, and not its size. The other quantities are unchecked. No measured shift was compared for Ba. No measured shift was compared for Po.", "limits": "There is no silicon channel, gate metal or fixed charge, and the layer was put at the interface by hand. The potentials have no explicit long-range electrostatics. PET-MAD's energies favour large dipoles more than r²SCAN's do, so it probably exaggerates differences between layers. The slab's free faces can set its gap. The melt's height is fixed by an assumed volume for each oxide, which the added thickness mostly repeats.", "note": "This is one small glass. Its step scatters from glass to glass by 0.6 to 1.2 V, depending on the layer, so only the mean of many is a prediction. A state's shares are as the DFT code divides it among the atoms, and another division would give other shares.", "zero_of_the_shifts": "The blank only adds HfO₂ to HfO₂, which should shift nothing, yet its vacuum step lies 0.26 ± 0.05 V from that of the stack with no layer, for an unknown cause. So the zero of these shifts is unsure by about that much, and those from the blank were mostly more negative than the measured ones.", "threshold_shift_of_all_cells_V": {"mean": -1.152, "standard_error": 0.073, "cells": 127, "mean_from_the_stack_with_no_layer": -0.888}, "r2SCAN": {"vacuum_step_hafnia_less_silica_eV": -0.96, "slab_gap_eV": 3.456, "highest_filled_state_shares": {"O": 0.93, "Si": 0.04, "Hf": 0.0, "Ba": 0.02, "Po": 0.0}, "lowest_empty_state_shares": {"O": 0.46, "Si": 0.03, "Hf": 0.03, "Ba": 0.06, "Po": 0.43}, "threshold_shift_V": 0.186, "largest_force_left_eV_per_angstrom": 0.338, "dopants": {"Ba": {"effective_coordination_number": 5.12, "oxygen_bond_angstrom": 2.669, "share_of_its_oxygens_on_Si": 0.29, "share_of_its_oxygens_on_Hf": 0.57}, "Po": {"effective_coordination_number": 3.71, "oxygen_bond_angstrom": 2.087, "share_of_its_oxygens_on_Si": 0.4, "share_of_its_oxygens_on_Hf": 0.4}}, "Si_O_Si_bridges": 43, "oxygens_on_one_Si": 10, "O_O_bonds": 0}, "structure_from_the_learned_potentials": {"cell_angstrom": [10.5, 10.5, 30.0], "elements": "O O O O O O Si O O O O Si O Si O O O O O O Si Si O O O Si O O Si Si O O Si O O O Si Si O O O Si O Si O Si O O O O O Si Si Si O O Si Si O Si O Si O Si O O O Si O O O Si O O O Hf O O O Hf Hf Hf O O O Hf Hf O O O O O O O O O O O Hf O O Hf O Hf O Hf O O Hf Hf O O Hf O O Hf Hf Hf O O O O O Hf Hf Hf O O O O O O Hf O O O Hf Hf O O Hf Hf O O O Ba Po O Ba Po O O O Po O O O Ba Po O Ba O O O", "tags": "10001101011011010100010001101011110100110100101110011000110110110010001012112222121121221212222111111221211221212112211222212111121221121112221211111111111111111111", "positions_angstrom": [[10.186, 4.482, 12.646], [0.661, 9.747, 8.431], [6.392, 0.08, 6.167], [7.056, 6.276, 8.056], [6.749, 2.356, 11.933], [6.599, 4.493, 9.923], [3.548, 4.322, 8.678], [2.283, 9.231, 15.341], [1.014, 5.761, 5.808], [4.9, 9.011, 10.729], [3.223, 1.053, 14.382], [2.032, 4.522, 6.107], [3.4, 6.999, 11.817], [6.448, 9.246, 10.202], [0.21, 8.219, 6.313], [8.528, 2.056, 9.709], [8.786, 9.761, 7.156], [3.537, 5.336, 9.931], [6.623, 9.384, 8.581], [3.448, 2.837, 9.326], [7.683, 5.137, 8.987], [0.18, 3.999, 15.645], [4.848, 4.446, 7.709], [6.923, 8.059, 6.231], [3.56, 4.6, 5.456], [10.219, 6.569, 9.8], [8.534, 9.259, 12.731], [0.083, 6.417, 8.22], [1.652, 10.007, 9.662], [8.781, 2.547, 8.181], [7.246, 7.993, 10.914], [2.389, 4.682, 12.269], [3.314, 9.934, 14.284], [9.788, 2.69, 15.711], [0.452, 0.403, 6.053], [1.189, 2.382, 12.254], [10.4, 6.648, 6.61], [6.131, 1.59, 6.734], [1.054, 6.061, 10.56], [2.237, 8.669, 10.352], [1.228, 3.154, 5.658], [1.148, 3.838, 12.922], [7.602, 1.926, 7.293], [0.953, 1.858, 6.62], [1.414, 3.824, 14.529], [5.069, 4.354, 6.102], [8.869, 5.729, 10.001], [9.182, 1.332, 12.041], [7.665, 4.65, 13.866], [2.431, 1.623, 7.229], [10.278, 2.245, 7.674], [0.3, 1.058, 12.055], [7.837, 1.531, 11.083], [3.51, 1.493, 8.421], [5.62, 2.829, 5.782], [5.017, 1.381, 7.887], [8.658, 7.956, 11.757], [9.072, 5.285, 13.561], [8.871, 6.285, 6.123], [2.526, 5.806, 11.108], [0.813, 0.398, 10.695], [7.275, 6.494, 6.465], [9.9, 5.386, 15.02], [3.476, 8.589, 11.406], [2.263, 4.556, 7.719], [8.531, 4.134, 8.049], [7.072, 0.111, 10.793], [10.399, 9.663, 6.986], [6.222, 5.468, 5.71], [3.064, 0.186, 9.23], [3.078, 9.451, 12.71], [7.186, 9.444, 7.046], [0.586, 7.199, 17.031], [4.161, 10.202, 24.532], [4.192, 9.134, 20.761], [9.62, 8.19, 20.441], [9.397, 2.555, 22.531], [7.657, 7.762, 24.487], [7.663, 10.204, 24.535], [5.908, 3.803, 24.115], [5.943, 2.451, 20.419], [7.66, 1.144, 23.01], [4.371, 3.755, 20.385], [5.659, 9.072, 18.671], [4.158, 2.509, 24.482], [9.045, 7.821, 17.063], [4.163, 6.389, 23.009], [9.41, 0.025, 22.721], [2.066, 4.284, 19.499], [4.158, 4.952, 24.54], [0.746, 9.244, 20.577], [2.403, 2.549, 22.529], [0.663, 4.949, 24.544], [9.405, 7.803, 22.529], [5.912, 0.026, 22.717], [7.172, 3.678, 19.449], [7.781, 6.22, 17.158], [7.633, 6.551, 20.859], [2.523, 2.571, 20.347], [0.692, 6.662, 20.785], [2.537, 6.657, 18.811], [5.913, 9.054, 24.107], [5.906, 2.552, 22.526], [4.007, 5.286, 19.155], [7.658, 4.954, 24.544], [9.282, 2.494, 20.168], [8.908, 1.345, 18.599], [0.653, 2.507, 24.485], [9.407, 3.804, 24.119], [5.847, 7.889, 20.392], [5.912, 5.273, 22.725], [4.147, 1.275, 20.896], [7.66, 6.392, 23.014], [4.133, 6.59, 20.878], [7.601, 9.253, 16.85], [2.414, 9.051, 24.107], [0.664, 6.386, 23.012], [7.574, 10.219, 18.639], [4.505, 4.352, 17.399], [2.419, 7.798, 22.522], [7.653, 2.511, 24.487], [4.167, 7.76, 24.48], [9.411, 5.277, 22.732], [2.402, 8.083, 20.346], [4.16, 1.14, 23.007], [0.737, 5.614, 18.708], [9.833, 8.654, 15.321], [7.647, 9.086, 20.346], [0.63, 1.803, 20.657], [0.668, 7.757, 24.479], [6.003, 1.068, 19.001], [2.412, 5.271, 22.722], [9.411, 9.056, 24.112], [0.818, 4.471, 17.039], [9.457, 9.197, 18.543], [0.661, 10.198, 24.538], [7.81, 5.541, 19.119], [4.201, 10.47, 19.215], [9.642, 4.339, 19.431], [2.408, 0.023, 22.718], [0.659, 1.139, 23.012], [2.409, 3.803, 24.115], [2.693, 9.31, 18.679], [5.913, 7.802, 22.522], [0.459, 0.087, 13.357], [0.827, 0.252, 17.71], [3.716, 2.832, 16.156], [7.691, 1.493, 20.978], [5.344, 7.727, 16.437], [1.49, 7.27, 15.177], [3.208, 6.507, 15.674], [5.012, 3.146, 14.429], [8.856, 6.717, 12.782], [9.131, 10.339, 14.34], [2.869, 1.564, 18.663], [7.169, 1.062, 14.58], [5.078, 1.548, 16.637], [5.803, 4.823, 12.124], [5.469, 1.234, 13.571], [9.843, 7.972, 10.612], [7.304, 3.254, 16.171], [9.483, 6.795, 18.909], [4.886, 9.61, 14.548], [5.82, 6.329, 18.983]]}, "structure_after_r2SCAN": {"cell_angstrom": [10.5, 10.5, 30.0], "elements": "O O O O O O Si O O O O Si O Si O O O O O O Si Si O O O Si O O Si Si O O Si O O O Si Si O O O Si O Si O Si O O O O O Si Si Si O O Si Si O Si O Si O Si O O O Si O O O Si O O O Hf O O O Hf Hf Hf O O O Hf Hf O O O O O O O O O O O Hf O O Hf O Hf O Hf O O Hf Hf O O Hf O O Hf Hf Hf O O O O O Hf Hf Hf O O O O O O Hf O O O Hf Hf O O Hf Hf O O O Ba Po O Ba Po O O O Po O O O Ba Po O Ba O O O", "tags": "10001101011011010100010001101011110100110100101110011000110110110010001012112222121121221212222111111221211221212112211222212111121221121112221211111111111111111111", "positions_angstrom": [[10.34, 4.424, 12.555], [0.661, 9.747, 8.431], [6.392, 0.08, 6.167], [7.056, 6.276, 8.056], [6.93, 2.339, 11.943], [6.604, 4.505, 9.938], [3.548, 4.322, 8.678], [2.693, 9.025, 15.133], [1.014, 5.761, 5.808], [4.996, 8.92, 10.656], [3.494, 0.943, 14.252], [2.032, 4.522, 6.107], [3.432, 6.975, 11.811], [6.537, 9.205, 10.195], [0.21, 8.219, 6.313], [8.583, 2.021, 9.691], [8.786, 9.761, 7.156], [3.606, 5.399, 9.858], [6.623, 9.384, 8.581], [3.448, 2.837, 9.326], [7.683, 5.137, 8.987], [0.519, 3.961, 15.511], [4.848, 4.446, 7.709], [6.923, 8.059, 6.231], [3.56, 4.6, 5.456], [10.26, 6.51, 9.801], [8.659, 9.182, 12.734], [0.083, 6.417, 8.22], [1.699, 9.912, 9.628], [8.781, 2.547, 8.181], [7.36, 7.968, 10.888], [2.544, 4.61, 12.15], [3.582, 9.852, 14.041], [10.079, 2.707, 15.664], [0.452, 0.403, 6.053], [1.288, 2.342, 12.004], [10.4, 6.648, 6.61], [6.131, 1.59, 6.734], [1.103, 5.971, 10.531], [2.363, 8.53, 10.16], [1.228, 3.154, 5.658], [1.3, 3.747, 12.762], [7.602, 1.926, 7.293], [0.953, 1.858, 6.62], [1.662, 3.69, 14.338], [5.069, 4.354, 6.102], [8.89, 5.704, 9.998], [9.308, 1.245, 11.996], [7.9, 4.553, 13.898], [2.431, 1.623, 7.229], [10.278, 2.245, 7.674], [0.419, 0.986, 12.043], [7.971, 1.473, 11.075], [3.51, 1.493, 8.421], [5.62, 2.829, 5.782], [5.017, 1.381, 7.887], [8.759, 7.896, 11.752], [9.28, 5.22, 13.531], [8.871, 6.285, 6.123], [2.597, 5.788, 11.049], [0.874, 0.155, 10.762], [7.275, 6.494, 6.465], [10.232, 5.361, 14.91], [3.556, 8.524, 11.269], [2.263, 4.556, 7.719], [8.531, 4.134, 8.049], [7.131, 0.078, 10.819], [10.399, 9.663, 6.986], [6.222, 5.468, 5.71], [3.064, 0.186, 9.23], [3.141, 9.463, 12.501], [7.186, 9.444, 7.046], [1.243, 7.111, 16.73], [4.845, 10.241, 24.161], [4.891, 9.178, 20.295], [10.289, 8.176, 20.066], [10.081, 2.594, 22.159], [8.341, 7.801, 24.115], [8.347, 10.244, 24.164], [6.592, 3.842, 23.743], [6.605, 2.469, 20.05], [8.344, 1.184, 22.638], [5.017, 3.784, 20.139], [6.393, 9.112, 18.254], [4.842, 2.548, 24.11], [9.685, 7.677, 16.685], [4.847, 6.428, 22.638], [10.094, 0.064, 22.35], [2.711, 4.299, 19.224], [4.842, 4.992, 24.169], [1.417, 9.244, 20.094], [3.087, 2.588, 22.158], [1.347, 4.988, 24.173], [10.089, 7.842, 22.158], [6.596, 0.065, 22.346], [7.723, 3.704, 18.983], [8.328, 6.213, 16.849], [8.277, 6.572, 20.497], [3.19, 2.597, 20.048], [1.357, 6.681, 20.419], [3.216, 6.647, 18.458], [6.597, 9.093, 23.736], [6.59, 2.592, 22.155], [4.666, 5.275, 18.873], [8.342, 4.993, 24.173], [10.003, 2.459, 19.851], [9.634, 1.267, 18.31], [1.337, 2.546, 24.114], [10.091, 3.843, 23.748], [6.498, 7.942, 20.017], [6.596, 5.312, 22.354], [4.832, 1.283, 20.439], [8.344, 6.432, 22.643], [4.794, 6.627, 20.526], [8.306, 9.252, 16.37], [3.098, 9.09, 23.736], [1.348, 6.426, 22.641], [8.257, 10.196, 18.276], [5.046, 3.987, 17.243], [3.103, 7.837, 22.151], [8.337, 2.55, 24.116], [4.851, 7.799, 24.109], [10.095, 5.316, 22.361], [3.124, 8.13, 19.944], [4.844, 1.179, 22.636], [1.383, 5.61, 18.446], [10.362, 8.411, 14.91], [8.324, 9.116, 19.996], [1.32, 1.774, 20.376], [1.352, 7.796, 24.108], [6.763, 1.136, 18.568], [3.096, 5.31, 22.351], [10.095, 9.095, 23.741], [1.367, 4.422, 16.795], [10.062, 9.103, 18.127], [1.345, 10.237, 24.167], [8.428, 5.536, 18.788], [4.885, 10.575, 18.635], [10.252, 4.317, 19.16], [3.092, 0.062, 22.347], [1.343, 1.178, 22.64], [3.093, 3.842, 23.744], [3.417, 9.312, 18.238], [6.597, 7.841, 22.151], [0.651, 0.185, 13.422], [1.452, 0.111, 17.352], [4.027, 2.539, 16.168], [8.355, 1.558, 20.615], [5.939, 7.78, 16.088], [2.122, 7.06, 14.898], [3.886, 6.383, 15.322], [5.4, 2.873, 14.517], [8.929, 6.627, 12.751], [9.373, 10.128, 14.38], [3.369, 1.636, 18.304], [7.432, 0.877, 14.526], [5.107, 0.922, 16.585], [5.951, 4.756, 12.216], [5.785, 1.106, 13.472], [9.952, 7.913, 10.622], [7.621, 3.086, 16.137], [10.118, 6.741, 18.569], [5.171, 9.479, 14.131], [6.422, 6.348, 18.62]]}, "run_times": ["melt and quench of 2 cells with the learned potential PET-MAD, 64 runs (164 atoms): 2,503 to 6,316 s each on 4 vCPUs (AMD EPYC, Intel Xeon).", "r²SCAN relaxation, 127 runs (164 atoms): 469 to 2,619 s each on 16 vCPUs (AMD EPYC, Intel Xeon).", "HSE06 single point, 4 runs (164 atoms): 750 to 1,124 s each on 16 vCPUs (AMD EPYC, Intel Xeon)."]}